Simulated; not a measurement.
{"formula": "Pd3S", "space_group": "Cmcm", "property": "Raman spectrum", "method": {"name": "harmonic modes at Γ, from force constants by perturbation theory in r²SCAN", "program": "The DFT code, with our own scripts for the modes and their symmetries", "known_error": "In our tests on 8 metals, half of 23 measured Raman lines were met within 2.1%, but three were 13 to 15% off."}, "notes": ["The lines' areas aren't calculated.", "The k-points can move a metal's low modes far: in our tests a denser mesh raised one by half in one metal, and made a large imaginary one real in another."], "caution": "Some of these results are doubtful; see the notes after them.", "structure": {"cell": {"a": 7.357, "b": 5.353, "c": 6.41}, "sites": [["Pd", "4a", 0, 0, 0], ["Pd", "8g", 0.1942, 0.3451, 0.25], ["S", "4c", 0, 0.6918, 0.25]], "relaxed_in": "r²SCAN", "starting_structure": "a calculated one from the Materials Project"}, "values": {"lines_allowed_by_symmetry": 9, "strongest_line_cm-1": null, "strongest_line_percent_of_area": null, "strongest_line_efficiency_1e-9_per_cm_per_sr": null, "total_efficiency_1e-9_per_cm_per_sr": null, "lines": [{"frequency_cm-1": 68, "symmetry": "B2g", "kinetic_energy_and_motion": "Pd 100%"}, {"frequency_cm-1": 74, "symmetry": "B1g", "kinetic_energy_and_motion": "Pd 82%, S 18%"}, {"frequency_cm-1": 81, "symmetry": "B3g", "kinetic_energy_and_motion": "Pd 100%"}, {"frequency_cm-1": 89, "symmetry": "Ag", "kinetic_energy_and_motion": "Pd 98%"}, {"frequency_cm-1": 157, "symmetry": "Ag", "kinetic_energy_and_motion": "Pd 98%"}, {"frequency_cm-1": 180, "symmetry": "B1g", "kinetic_energy_and_motion": "Pd 95%"}, {"frequency_cm-1": 280, "symmetry": "B1g", "kinetic_energy_and_motion": "S 77%, Pd 23%; stretches Pd–S"}, {"frequency_cm-1": 290, "symmetry": "B3g", "kinetic_energy_and_motion": "S 100%; stretches Pd–S"}, {"frequency_cm-1": 358, "symmetry": "Ag", "kinetic_energy_and_motion": "S 95%; stretches Pd–S"}], "optical_modes_by_where_symmetry_allows_them": {"Raman": "3Ag + 3B1g + B2g + 2B3g", "infrared": "3B1u + 4B2u + 3B3u", "neither Raman nor infrared": "2Au"}}, "ground_state": {"method": "r²SCAN", "program": "dft", "energy_above_hull_meV_per_atom": 0, "magnetic_order": "none"}, "notes_on_the_results": {"notes": ["In r²SCAN the crystal has no gap, so any laser would be in resonance.", "A separate calculation of its harmonic spectrum, by frozen waves, found no imaginary mode at its own wavevectors."]}, "run_times": {"this_property": ["r²SCAN DFPT Γ-point phonons with their ground state (8 atoms, 648 k-points): 10 min on 16 vCPUs (AMD EPYC)."]}}